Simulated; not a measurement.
{"formula": "ErFeO3", "space_group": "Pnma", "property": "electronic permittivity and Born charges", "method": {"name": "HSE06 perturbation theory, with the ions held, on the structure from r²SCAN+U (U = 2.5 eV on Fe), in its magnetic order", "program": "our DFT code", "known_error": "In our tests of HSE06 on 15 magnetic insulators, beside four in which it gave no value or didn't finish, the electronic permittivity was typically 6% from the measured one, and no crystal's mean error was much over 10%, except in two compounds of Eu, whose values were 20 and 51% too high, but no tested crystal had 4f in the core."}, "notes": ["The indices and the reflectance, at normal incidence, hold well below the gap and above the vibrations, and the polarisability is by Clausius and Mossotti's relation. A single permittivity is a mean over directions, and the single index and the reflectance follow from the mean electronic permittivity. The principal indices are listed lowest first, and the birefringence is their spread.", "Tensors have x along a and y in the plane of a and b, and a Born tensor is that of the atom at its site's listed position, with a row for each direction of the field. An element's sites are numbered in the structure's order.", "The structure's stability wasn't tested in HSE06.", "The remaining notes are on the crystal's structure and ground state.", "Er is calculated as trivalent, with its 4f electrons held in the core, so their moment and levels are left out. Its PAW file is pslibrary's, regenerated with an added f projector that was set by agreement with VASP.", "In our tests on oxides, the gap in r²SCAN with a U missed measured ones by 0.5 eV on average, and was about as often too wide as too narrow.", "r²SCAN+U can choose the wrong magnetic order, or give one to a crystal that really has none."], "structure": {"cell": {"a": 5.575, "b": 7.587, "c": 5.23}, "sites": [["Er", "4c", 0.0716, 0.25, 0.4789], ["Fe", "4a", 0, 0, 0], ["O", "4c", 0.4555, 0.25, 0.6194], ["O", "8d", 0.1941, 0.561, 0.6907]], "relaxed_in": "r²SCAN+U (U = 2.5 eV on Fe)", "starting_structure": "a measured one from the Crystallography Open Database"}, "values": {"electronic_permittivity": 4.95, "refractive_index": 2.22, "principal_refractive_indices": [2.196, 2.224, 2.253], "birefringence": 0.057, "reflectance_below_the_gap": 0.144, "electronic_polarisability_Å3_per_formula_unit": 7.5, "electronic_permittivity_tensor": [[5.08, 0, 0], [0, 4.82, 0], [0, 0, 4.95]], "born_charges_e": [{"site": "Er", "mean": 3.79, "tensor": [[3.92, 0, 0.18], [0, 3.55, 0], [0.22, 0, 3.91]]}, {"site": "Fe", "mean": 3.99, "tensor": [[4.11, -0.1, -0.07], [-0.15, 3.92, -0.16], [0.26, 0.29, 3.93]]}, {"site": "O1", "mean": -2.6, "tensor": [[-2.11, 0, -0.43], [0, -3.16, 0], [-0.3, 0, -2.53]]}, {"site": "O2", "mean": -2.59, "tensor": [[-2.96, 0.17, 0.48], [0.18, -2.16, -0.03], [0.48, -0.07, -2.66]]}]}, "ground_state": {"method": "r²SCAN+U", "program": "our DFT code", "energy_above_hull_meV_per_atom": 0, "magnetic_order_without_4f_moments": "antiferromagnetic"}, "run_times": {"this_property": ["Our DFT code, HSE06 single point (20 atoms, 24 k-points, spin-polarised): 2.9 min on 16 vCPUs (AMD EPYC).", "Our DFT code, HSE06 DFPT permittivity and Born charges with their ground state (20 atoms, 24 k-points, spin-polarised): 11 min on 32 vCPUs (AMD EPYC).", "Together these used 6.6 vCPU-hours."]}}